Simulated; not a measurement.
{"formula": "Sr2CoF6", "space_group": "P2_1/c", "property": "dielectric response", "method": {"name": "r²SCAN+U (U = 2.3 eV on Co) finite displacements for the vibrations and the Born charges, by forces and Berry phases, and HSE06 perturbation theory for the electronic permittivity, at 0 K, in its magnetic order", "program": "dft", "known_error": "In our tests of this method on magnetic insulators in which HSE06 gave a value, most of them with a U, the electronic permittivity was typically 5% from the measured one (12 crystals, whose mean errors reached 10%), and the static one typically 7% (15, many measured at room temperature, whose mean errors reached 21%)."}, "notes": ["Perturbation theory here doesn't take r²SCAN with spin, so the electronic permittivity is HSE06's, on the same structure.", "The indices and the reflectance, at normal incidence, hold well below the gap and above the vibrations, and the polarisability is by Clausius and Mossotti's relation. A single permittivity is a mean over directions, and the single index and the reflectance follow from the mean electronic permittivity. The principal indices are listed lowest first, and the birefringence is their spread.", "Tensors have x along a and y in the plane of a and b, and a Born tensor is that of the atom at its site's listed position, with a row for each direction of the field. An element's sites are numbered in the structure's order.", "The listed frequencies are harmonic, at Γ and transverse, with each degenerate set given once. Stability away from Γ wasn't calculated.", "The remaining notes are on the crystal's structure and ground state.", "In our tests on five chlorides and bromides, the gap in r²SCAN with a U was up to 1.5 eV too narrow. We have tested no fluoride, whose gap may be several eV too narrow.", "r²SCAN+U can choose the wrong magnetic order, or give one to a crystal that really has none."], "caution": "The crystal's structure or ground state is in some doubt; see the notes after the results.", "values": {"static_permittivity": 6.95, "electronic_permittivity": 2.18, "ionic_permittivity": 4.77, "refractive_index": 1.48, "principal_refractive_indices": [1.461, 1.48, 1.488], "birefringence": 0.027, "reflectance_below_the_gap": 0.037, "electronic_polarisability_Å3_per_formula_unit": 8.92, "static_permittivity_tensor": [[7.69, 0, 0.04], [0, 6.22, 0], [0.04, 0, 6.93]], "electronic_permittivity_tensor": [[2.15, 0, 0.02], [0, 2.21, 0], [0.02, 0, 2.17]], "born_charges_e": [{"site": "Sr", "mean": 2.44, "tensor": [[2.36, -0.03, 0.07], [0.02, 2.55, -0.16], [0.03, -0.2, 2.41]]}, {"site": "Co", "mean": 1.95, "tensor": [[1.91, -0.01, -0.06], [-0.07, 2.01, 0.04], [0.01, -0.02, 1.94]]}, {"site": "F1", "mean": -1.12, "tensor": [[-1.14, -0.17, 0.17], [-0.18, -1.06, -0.1], [0.16, -0.09, -1.15]]}, {"site": "F2", "mean": -1.16, "tensor": [[-0.94, 0.04, -0.21], [0.01, -1.46, 0.17], [-0.2, 0.16, -1.09]]}, {"site": "F3", "mean": -1.14, "tensor": [[-1.24, 0.01, 0.01], [0.02, -1.03, -0.05], [0, -0.05, -1.14]]}], "infrared_active_frequencies_cm-1": [87, 99, 101, 133, 141, 145, 147, 164, 179, 191, 199, 199, 220, 225, 227, 246, 258, 284, 298, 305, 326, 349, 363, 394, 396, 432, 442], "permittivity_that_each_adds": [0.02, 0.34, 0.0, 0.04, 0.7, 0.03, 0.83, 0.33, 0.15, 0.04, 0.2, 0.16, 0.31, 0.09, 0.03, 0.24, 0.14, 0.28, 0.19, 0.22, 0.02, 0.06, 0.08, 0.04, 0.11, 0.1, 0.0], "other_optical_frequencies_cm-1": [91, 101, 110, 119, 134, 150, 154, 186, 186, 191, 200, 221, 239, 245, 264, 278, 283, 301, 307, 319, 342, 353, 433, 437], "highest_polar_longitudinal_frequency_cm-1": 485}, "structure": {"cell": {"a": 5.308, "b": 6.546, "c": 8.975, "beta": 121.91}, "sites": [["Sr", "4e", 0.2831, 0.1047, 0.7388], ["Co", "2a", 0, 0, 0], ["F", "4e", 0.1348, 0.0434, 0.251], ["F", "4e", 0.1964, 0.7148, 0.0627], ["F", "4e", 0.372, 0.1499, 0.0513]], "relaxed_in": "r²SCAN+U (U = 2.3 eV on Co)", "starting_structure": "a calculated one from the Alexandria database"}, "ground_state": {"method": "r²SCAN+U", "program": "dft", "energy_above_hull_meV_per_atom": 54, "magnetic_order": "ferromagnetic", "kind_of_order_is_decided_in_this_method": false}, "notes_on_the_results": {"notes": ["Of the 4.77 that the ions add to the mean permittivity, 0.83 comes from the vibration at 147 cm⁻¹ (kinetic energy 41% Sr, 34% F and 25% Co) and 0.70 from that at 141 cm⁻¹ (35% F, 34% Sr and 31% Co). The lowest vibration that adds 0.1 or more is at 99 cm⁻¹ (38% F, 32% Co and 30% Sr), and adds 0.34. The polar vibrations' mean frequency, weighted by what each adds and taken over inverse squares, is 169 cm⁻¹.", "The lowest optical vibration's kinetic energy is 61% Sr, 21% Co and 18% F, and the highest one's 61% F and 38% Co.", "The structure's symmetry forbids piezoelectricity.", "For comparison, the crystal was relaxed again and calculated wholly in PBEsol, with a U of 3.32 eV on Co. Its volume there is 0.2% smaller. Its gap on the k-mesh is then 3.30 eV. That gives a mean electronic permittivity of 2.38 and a static one of 7.67, with the lowest vibration at 81 cm⁻¹. That relaxation, and any run in PBEsol with phonons or Berry phases, count in this record's times, but not in its values.", "The remaining notes are on the crystal's structure and ground state.", "The magnetic order is undecided, since the lowest states are too close to rank with confidence."]}, "run_times": {"this_property": ["r²SCAN+U finite-difference Γ-point phonons with their ground state (18 atoms, 36 k-points, spin-polarised): 2.6 min on 16 vCPUs (AMD EPYC).", "r²SCAN+U single point with Berry-phase polarisation, 28 runs (18 atoms, 60 k-points, spin-polarised): 13 to 47 s each on 16 vCPUs, summing to 13 min.", "HSE06 single point (18 atoms, 12 k-points, spin-polarised): 99 s on 16 vCPUs (AMD EPYC).", "HSE06 DFPT permittivity and Born charges with their ground state (18 atoms, 12 k-points, further k-points of its own for the field's response, spin-polarised): 3.7 min on 16 vCPUs (AMD EPYC).", "PBEsol+U single point, 4 runs (18 atoms, spin-polarised): from 12 s (24 k-points, light settings) to 30 s (36 k-points) on 4 vCPUs (Intel Xeon), summing to 90 s.", "PBEsol+U single point (18 atoms, 144 k-points, spin-polarised): 15 s on 16 vCPUs (AMD EPYC).", "PBEsol+U search for the lowest filling of the orbitals, 2 runs (18 atoms, 12 k-points, spin-polarised, light settings): 17 s to 3.3 min each on 4 vCPUs (Intel Xeon).", "PBEsol+U relaxation (18 atoms, 36 k-points, spin-polarised, 6 steps): 15 s on 16 vCPUs (Intel Xeon).", "PBEsol+U single point with band energies, 2 runs (18 atoms, 144 k-points, spin-polarised): 17 s (bands at 41 k-points) and 32 s (bands at 98 k-points) on 16 vCPUs (Intel Xeon).", "PBEsol+U DFPT Γ-point phonons, permittivity and Born charges with their ground state (18 atoms, 36 k-points, spin-polarised): 11 min on 16 vCPUs (Intel Xeon).", "Together these used 9.3 vCPU-hours."]}}